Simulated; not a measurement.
{"formula": "La2Mg15In2", "space_group": "R-3m", "property": "Bader charges", "method": {"name": "r²SCAN, with Bader's analysis of the density", "program": "our DFT code", "known_error": "In our tests on over 100 crystals, our DFT code's and VASP's mean charges of an element differed by 0.01 e in the median, and by about 0.3 e at most, in perchlorates, where our DFT code's match a calculation with all the electrons."}, "notes": ["Sites are numbered by element in the order of the structure's list, and are given only where an element's atoms differ by 0.05 e or more.", "A Bader charge is not an oxidation state: in a salt it's usually smaller, and in an alloy it also counts how the atoms share the space.", "Our own script averages the atoms' charges, and gives any maximum of the density on a bond between two like atoms of a non-metal or metalloid to those atoms.", "Electrons between the atoms, as in an electride, count as an atom's unless the density has a maximum there."], "structure": {"cell": {"a": 10.296, "c": 15.191}, "sites": [["La", "6c", 0, 0, 0.327], ["Mg", "9d", 0.5, 0, 0.5], ["Mg", "18f", 0.3027, 0, 0], ["Mg", "18h", 0.1632, 0.8368, 0.488], ["In", "6c", 0, 0, 0.0988]], "relaxed_in": "r²SCAN", "starting_structure": "a calculated one from the Alexandria database"}, "values": {"mean_charges_e": {"La": 1.15, "Mg": 0.91, "In": -1.71}, "charges_of_unlike_sites_e": {"Mg1": 1.14, "Mg2": 0.81, "Mg3": 0.9}, "mean_basin_volumes_Å3": {"La": 30.2, "Mg": 13.3, "In": 41.2}, "electrons_outside_the_atoms_per_formula_unit": 12.55}, "ground_state": {"method": "r²SCAN", "program": "our DFT code", "energy_above_hull_meV_per_atom": 27, "magnetic_order": "none"}, "notes_on_the_results": {"notes": ["The density has maxima away from the nuclei, whose 12.55 electrons per formula unit belong to no atom.", "The basins leave out 26% of the cell, where the density is under 0.001 electrons per bohr³ or belongs to no atom."]}, "run_times": {"this_property": ["Our DFT code, r²SCAN single point with Bader charges (19 atoms, 200 k-points): 48 s on 16 vCPUs (AMD EPYC)."]}}